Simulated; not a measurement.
{"series": "A free film of rutile (P4₂/mnm) GeO2 with (001) faces, 10 layers of cations thick, in a 2×2 cell, at its crystal's own lattice, with n × (H2O taken up) on each face of the cell", "what_changes": "the number n", "about": "These values are gathered from the members' own records, and the series may have further members that aren't given here. A pair of members is compared in the methods that have both. The methods disagree on it if two put it in opposite orders, each by more than any stated margin, and it's otherwise too close to tell if one is within that margin. Signs are counted likewise. A percentage is null where the mean size is within the margin. Agreement between methods doesn't show that they're right.", "quantities": [{"quantity": "the mean surface energy of its two faces, against free H2O at 0 K, in J/m²", "methods_and_checks": ["Single points, in VASP unless another code is named, on r²SCAN+rVV10 structures that the learned potential PET-MAD searched, at 0 K with static nuclei. One-shot HSE06 is HSE06's energy and levels on r²SCAN+rVV10's orbitals, without self-consistency. r²SCAN+rVV10's adsorption energies of water, with no vibrations, against 10 heats measured on oxides' powders: 39% off on average (our mark is 25%), and 10 are too large in size; the changes between them are 59% off (mark 50%), and 26 of 33 go the right way. This missed our marks. r²SCAN+rVV10's adsorption energies of water and ammonia, with no vibrations, against 6 from thermal desorption off single faces of TiO2 and MgO: 24% off on average (our mark is 25%), and 5 are too large in size; the changes between them are 40% off (mark 50%), and 6 of 6 go the right way. This met our marks. r²SCAN+rVV10's surface energies with water, against 7 measured on powders: 62% off on average (our mark is 25%), and 0 are too large in size; the changes between them are 92% off (mark 50%), and 13 of 17 go the right way. This missed our marks. A search with twice the effort, from another seed, found a lower form, by over 0.02 J/m², in 3 of 34 films with an ending or moved ions that keep their phase. The largest gain was 0.09 J/m², or 8% of their mean surface energy. The records give the forms so found, but a film with no such start may have missed as much."], "members": [{"member": "n = 4", "r²SCAN+rVV10": 0.651, "r²SCAN": 0.506, "PBEsol": 0.452, "LDA": 0.432, "one-shot HSE06": 0.48}, {"member": "n = 8", "r²SCAN+rVV10": -0.433, "r²SCAN": -0.413, "PBEsol": -0.561, "LDA": -1.083, "one-shot HSE06": -0.202}], "agreement": {"margin": 0.02, "all methods": {"on_each_member's_sign": {"agree": 2, "disagree": 0}, "on_each_pair's_order": {"agree": 1, "disagree": 0}}, "r²SCAN against r²SCAN+rVV10": {"on_each_member's_sign": {"agree": 2, "disagree": 0}, "on_each_pair's_order": {"agree": 1, "disagree": 0}, "mean_difference": -0.0625, "mean_absolute_difference_as_percent_of_the_mean_size": 15.2, "mean_absolute_difference_in_changes_between_members_as_percent_of_their_mean_size": 15.2}, "PBEsol against r²SCAN+rVV10": {"on_each_member's_sign": {"agree": 2, "disagree": 0}, "on_each_pair's_order": {"agree": 1, "disagree": 0}, "mean_difference": -0.164, "mean_absolute_difference_as_percent_of_the_mean_size": 30.2, "mean_absolute_difference_in_changes_between_members_as_percent_of_their_mean_size": 6.5}, "LDA against r²SCAN+rVV10": {"on_each_member's_sign": {"agree": 2, "disagree": 0}, "on_each_pair's_order": {"agree": 1, "disagree": 0}, "mean_difference": -0.434, "mean_absolute_difference_as_percent_of_the_mean_size": 80.2, "mean_absolute_difference_in_changes_between_members_as_percent_of_their_mean_size": 39.8}, "one-shot HSE06 against r²SCAN+rVV10": {"on_each_member's_sign": {"agree": 2, "disagree": 0}, "on_each_pair's_order": {"agree": 1, "disagree": 0}, "mean_difference": 0.03, "mean_absolute_difference_as_percent_of_the_mean_size": 37.1, "mean_absolute_difference_in_changes_between_members_as_percent_of_their_mean_size": 37.1}}}, {"quantity": "the film's energy over the compound's usual crystal, against free H2O at 0 K, in meV per cation", "methods_and_checks": ["Single points, in VASP unless another code is named, on r²SCAN+rVV10 structures that the learned potential PET-MAD searched, at 0 K with static nuclei. One-shot HSE06 is HSE06's energy and levels on r²SCAN+rVV10's orbitals, without self-consistency. r²SCAN+rVV10's adsorption energies of water, with no vibrations, against 10 heats measured on oxides' powders: 39% off on average (our mark is 25%), and 10 are too large in size; the changes between them are 59% off (mark 50%), and 26 of 33 go the right way. This missed our marks. r²SCAN+rVV10's adsorption energies of water and ammonia, with no vibrations, against 6 from thermal desorption off single faces of TiO2 and MgO: 24% off on average (our mark is 25%), and 5 are too large in size; the changes between them are 40% off (mark 50%), and 6 of 6 go the right way. This met our marks. r²SCAN+rVV10's surface energies with water, against 7 measured on powders: 62% off on average (our mark is 25%), and 0 are too large in size; the changes between them are 92% off (mark 50%), and 13 of 17 go the right way. This missed our marks. A search with twice the effort, from another seed, found a lower form, by over 0.02 J/m², in 3 of 34 films with an ending or moved ions that keep their phase. The largest gain was 0.09 J/m², or 8% of their mean surface energy. The records give the forms so found, but a film with no such start may have missed as much."], "members": [{"member": "n = 4", "r²SCAN+rVV10": 157.7, "r²SCAN": 122.4, "PBEsol": 109.4, "LDA": 104.6, "one-shot HSE06": 116.1}, {"member": "n = 8", "r²SCAN+rVV10": -104.9, "r²SCAN": -99.9, "PBEsol": -135.9, "LDA": -262.2, "one-shot HSE06": -48.9}], "agreement": {"margin": 3.0, "all methods": {"on_each_member's_sign": {"agree": 2, "disagree": 0}, "on_each_pair's_order": {"agree": 1, "disagree": 0}}, "r²SCAN against r²SCAN+rVV10": {"on_each_member's_sign": {"agree": 2, "disagree": 0}, "on_each_pair's_order": {"agree": 1, "disagree": 0}, "mean_difference": -15.1, "mean_absolute_difference_as_percent_of_the_mean_size": 15.3, "mean_absolute_difference_in_changes_between_members_as_percent_of_their_mean_size": 15.3}, "PBEsol against r²SCAN+rVV10": {"on_each_member's_sign": {"agree": 2, "disagree": 0}, "on_each_pair's_order": {"agree": 1, "disagree": 0}, "mean_difference": -39.6, "mean_absolute_difference_as_percent_of_the_mean_size": 30.2, "mean_absolute_difference_in_changes_between_members_as_percent_of_their_mean_size": 6.6}, "LDA against r²SCAN+rVV10": {"on_each_member's_sign": {"agree": 2, "disagree": 0}, "on_each_pair's_order": {"agree": 1, "disagree": 0}, "mean_difference": -105.0, "mean_absolute_difference_as_percent_of_the_mean_size": 80.1, "mean_absolute_difference_in_changes_between_members_as_percent_of_their_mean_size": 39.7}, "one-shot HSE06 against r²SCAN+rVV10": {"on_each_member's_sign": {"agree": 2, "disagree": 0}, "on_each_pair's_order": {"agree": 1, "disagree": 0}, "mean_difference": 7.2, "mean_absolute_difference_as_percent_of_the_mean_size": 37.2, "mean_absolute_difference_in_changes_between_members_as_percent_of_their_mean_size": 37.2}}}, {"quantity": "the film's gap, in eV", "methods_and_checks": ["Single points, in VASP unless another code is named, on r²SCAN+rVV10 structures that the learned potential PET-MAD searched, at 0 K with static nuclei. One-shot HSE06 is HSE06's energy and levels on r²SCAN+rVV10's orbitals, without self-consistency. The crystals' ionisation energies in HSE06, one-shot or self-consistent, against 9 from photoemission on oxides and GaN: 7% off on average (our mark is 10%), and 3 are too large in size; the changes between them are 71% off (mark 50%), and 24 of 27 go the right way. This missed our marks. A search with twice the effort, from another seed, found a lower form, by over 0.02 J/m², in 3 of 34 films with an ending or moved ions that keep their phase. The largest gain was 0.09 J/m², or 8% of their mean surface energy. The records give the forms so found, but a film with no such start may have missed as much. With hydrogen on the faces, the levels depend on which of several nearly tied arrangements is lowest. In 33 of our first 94 watered films with several forms, those within 0.1 eV of each other differed by over 0.5 eV in the vacuum's step, and by up to 1.9 eV, or 30% of an ionisation energy. One-shot gaps are wider than self-consistent ones by 10% in TiO2, 32% in CeO2, and within 5% of them in our other compounds that had both."], "members": [{"member": "n = 4", "r²SCAN+rVV10": 2.77, "one-shot HSE06": 3.99}, {"member": "n = 8", "r²SCAN+rVV10": 2.88, "one-shot HSE06": 4.1}], "agreement": {"margin": 0.05, "one-shot HSE06 against r²SCAN+rVV10": {"on_each_member's_sign": {"agree": 2, "disagree": 0}, "on_each_pair's_order": {"agree": 1, "disagree": 0}, "mean_difference": 1.22, "mean_absolute_difference_as_percent_of_the_mean_size": 43.2, "mean_absolute_difference_in_changes_between_members_as_percent_of_their_mean_size": 0.0}}}, {"quantity": "the crystal's ionisation energy through the film's faces, as their mean, in eV", "methods_and_checks": ["Single points, in VASP unless another code is named, on r²SCAN+rVV10 structures that the learned potential PET-MAD searched, at 0 K with static nuclei. One-shot HSE06 is HSE06's energy and levels on r²SCAN+rVV10's orbitals, without self-consistency. The crystals' ionisation energies in HSE06, one-shot or self-consistent, against 9 from photoemission on oxides and GaN: 7% off on average (our mark is 10%), and 3 are too large in size; the changes between them are 71% off (mark 50%), and 24 of 27 go the right way. This missed our marks. A search with twice the effort, from another seed, found a lower form, by over 0.02 J/m², in 3 of 34 films with an ending or moved ions that keep their phase. The largest gain was 0.09 J/m², or 8% of their mean surface energy. The records give the forms so found, but a film with no such start may have missed as much. With hydrogen on the faces, the levels depend on which of several nearly tied arrangements is lowest. In 33 of our first 94 watered films with several forms, those within 0.1 eV of each other differed by over 0.5 eV in the vacuum's step, and by up to 1.9 eV, or 30% of an ionisation energy. One-shot gaps are wider than self-consistent ones by 10% in TiO2, 32% in CeO2, and within 5% of them in our other compounds that had both."], "members": [{"member": "n = 4", "r²SCAN+rVV10": 6.35, "one-shot HSE06": 7.24}, {"member": "n = 8", "r²SCAN+rVV10": 6.27, "one-shot HSE06": 7.17}], "agreement": {"margin": 0.05, "one-shot HSE06 against r²SCAN+rVV10": {"on_each_member's_sign": {"agree": 2, "disagree": 0}, "on_each_pair's_order": {"agree": 1, "disagree": 0}, "mean_difference": 0.895, "mean_absolute_difference_as_percent_of_the_mean_size": 14.2, "mean_absolute_difference_in_changes_between_members_as_percent_of_their_mean_size": 12.5}}}, {"quantity": "the energy of the change from the bare film, against free H2O at 0 K, in eV for each (H2O taken up)", "methods_and_checks": ["Single points, in VASP unless another code is named, on r²SCAN+rVV10 structures that the learned potential PET-MAD searched, at 0 K with static nuclei. One-shot HSE06 is HSE06's energy and levels on r²SCAN+rVV10's orbitals, without self-consistency. r²SCAN+rVV10's adsorption energies of water, with no vibrations, against 10 heats measured on oxides' powders: 39% off on average (our mark is 25%), and 10 are too large in size; the changes between them are 59% off (mark 50%), and 26 of 33 go the right way. This missed our marks. r²SCAN+rVV10's adsorption energies of water and ammonia, with no vibrations, against 6 from thermal desorption off single faces of TiO2 and MgO: 24% off on average (our mark is 25%), and 5 are too large in size; the changes between them are 40% off (mark 50%), and 6 of 6 go the right way. This met our marks. r²SCAN+rVV10's surface energies with water, against 7 measured on powders: 62% off on average (our mark is 25%), and 0 are too large in size; the changes between them are 92% off (mark 50%), and 13 of 17 go the right way. This missed our marks. A search with twice the effort, from another seed, found a lower form, by over 0.02 J/m², in 3 of 34 films with an ending or moved ions that keep their phase. The largest gain was 0.09 J/m², or 8% of their mean surface energy. The records give the forms so found, but a film with no such start may have missed as much."], "members": [{"member": "n = 4", "r²SCAN+rVV10": -2.314, "r²SCAN": -2.175, "PBEsol": -2.062, "LDA": -2.506, "one-shot HSE06": -2.059}, {"member": "n = 8", "r²SCAN+rVV10": -1.813, "r²SCAN": -1.643, "PBEsol": -1.644, "LDA": -2.17, "one-shot HSE06": -1.442}], "agreement": {"margin": 0.03, "all methods": {"on_each_member's_sign": {"agree": 2, "disagree": 0}, "on_each_pair's_order": {"agree": 1, "disagree": 0}}, "r²SCAN against r²SCAN+rVV10": {"on_each_member's_sign": {"agree": 2, "disagree": 0}, "on_each_pair's_order": {"agree": 1, "disagree": 0}, "mean_difference": 0.155, "mean_absolute_difference_as_percent_of_the_mean_size": 7.5, "mean_absolute_difference_in_changes_between_members_as_percent_of_their_mean_size": 6.2}, "PBEsol against r²SCAN+rVV10": {"on_each_member's_sign": {"agree": 2, "disagree": 0}, "on_each_pair's_order": {"agree": 1, "disagree": 0}, "mean_difference": 0.211, "mean_absolute_difference_as_percent_of_the_mean_size": 10.2, "mean_absolute_difference_in_changes_between_members_as_percent_of_their_mean_size": 16.6}, "LDA against r²SCAN+rVV10": {"on_each_member's_sign": {"agree": 2, "disagree": 0}, "on_each_pair's_order": {"agree": 1, "disagree": 0}, "mean_difference": -0.274, "mean_absolute_difference_as_percent_of_the_mean_size": 13.3, "mean_absolute_difference_in_changes_between_members_as_percent_of_their_mean_size": 32.9}, "one-shot HSE06 against r²SCAN+rVV10": {"on_each_member's_sign": {"agree": 2, "disagree": 0}, "on_each_pair's_order": {"agree": 1, "disagree": 0}, "mean_difference": 0.313, "mean_absolute_difference_as_percent_of_the_mean_size": 15.2, "mean_absolute_difference_in_changes_between_members_as_percent_of_their_mean_size": 23.2}}}, {"quantity": "the mean surface stress, in N/m", "methods_and_checks": ["Single points, in VASP unless another code is named, on r²SCAN+rVV10 structures that the learned potential PET-MAD searched, at 0 K with static nuclei. One-shot HSE06 is HSE06's energy and levels on r²SCAN+rVV10's orbitals, without self-consistency. It hasn't been checked against measurements. A search with twice the effort, from another seed, found a lower form, by over 0.02 J/m², in 3 of 34 films with an ending or moved ions that keep their phase. The largest gain was 0.09 J/m², or 8% of their mean surface energy. The records give the forms so found, but a film with no such start may have missed as much."], "members": [{"member": "n = 4", "r²SCAN+rVV10": -0.93}, {"member": "n = 8", "r²SCAN+rVV10": -1.77}]}]}